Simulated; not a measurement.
{"formula": "BiIn2GaS6", "space_group": "P2_1/m", "property": "Seebeck coefficient against doping and temperature", "of": {"carriers": "holes"}, "method": {"name": "Boltzmann equation at a constant relaxation time, on HSE06's bands with spin–orbit coupling, as our own script fitted them to its levels and r²SCAN's", "program": "The DFT code and BoltzTraP2 26.3.1", "known_error": "In our only tests with gaps over 1 eV in r²SCAN, on three oxides and TiCoSb, whose gaps reach 2.2 eV, it fell short of all 14 measured coefficients, typically by a third."}, "notes": ["BoltzTraP2 interpolated the bands from 336 k-points that symmetry leaves distinct, and misses further points near the edges by about 3 meV.", "Each mass is that of one parabolic band with as many holes and the same conductivity or Seebeck coefficient.", "The values without an axis are for grains of all orientations side by side. In so low a symmetry the axes are the conductivity's principal ones, which are found anew at each doping and temperature.", "While one sign of carrier conducts, the coefficient depends on how the relaxation time changes with energy, and not on its length. The second set of values has scattering in proportion to the density of states, which in doped crystals missed measurements by more, nearly always falling short, and sometimes had the wrong sign.", "Doping only moves the Fermi level in the static crystal's bands, which is crude at 10²¹ per cm³. Phonon drag and polarons are left out, and whether the crystal can be so doped or so heated isn't calculated.", "The remaining notes are on the crystal's structure and ground state.", "Without spin–orbit coupling, the gap in r²SCAN+rVV10 of a compound of Pb, Bi or Po can be far wider than the real one, as it is in PbTe and Bi₂Te₃.", "With spin–orbit coupling a gap in r²SCAN+rVV10 is usually too narrow, so it needn't be nearer the real one than the gap without."], "caution": "Some of these results are doubtful; see the notes after them.", "values": {"net_doping_per_cm3": [1e+18, 1e+19, 1e+20, 1e+21], "seebeck_coefficient_microvolt_per_K": {"300 K": [680, 482, 286, 97], "600 K": [745, 547, 349, 155], "900 K": [780, 582, 384, 187]}, "seebeck_coefficient_with_scattering_by_density_of_states_microvolt_per_K": {"300 K": [589, 393, 216, 93], "600 K": [712, 514, 319, 139], "900 K": [753, 555, 358, 163]}, "seebeck_coefficient_by_axis_microvolt_per_K": {"best conducting": {"300 K": [687, 489, 291, 99], "600 K": [749, 551, 353, 158], "900 K": [782, 584, 386, 188]}, "second": {"300 K": [681, 483, 290, 101], "600 K": [746, 548, 350, 152], "900 K": [777, 578, 380, 181]}, "third": {"300 K": [648, 450, 253, 72], "600 K": [720, 522, 325, 141], "900 K": [778, 579, 382, 196]}}, "conductivity_over_relaxation_time_1e18_per_ohm_m_s": {"300 K": [0.016, 0.16, 1.5, 13], "600 K": [0.013, 0.13, 1.2, 11], "900 K": [0.011, 0.11, 1.1, 9.9]}, "conductivity_over_relaxation_time_by_axis_1e18_per_ohm_m_s": {"best conducting": {"300 K": [0.026, 0.26, 2.6, 23], "600 K": [0.022, 0.22, 2.2, 20], "900 K": [0.019, 0.19, 1.9, 18]}, "second": {"300 K": [0.014, 0.14, 1.4, 12], "600 K": [0.012, 0.12, 1.2, 11], "900 K": [0.0099, 0.099, 0.98, 9.0]}, "third": {"300 K": [0.0061, 0.061, 0.57, 3.6], "600 K": [0.0039, 0.038, 0.37, 3.0], "900 K": [0.0031, 0.031, 0.3, 2.7]}}, "fermi_level_below_the_valence_band_top_eV": {"300 K": [-0.13, -0.07, -0.01, 0.08], "600 K": [-0.33, -0.21, -0.09, 0.06], "900 K": [-0.54, -0.36, -0.18, 0.02]}, "conductivity_mass_in_electron_masses": {"300 K": [1.8, 1.8, 1.9, 2.2], "600 K": [2.2, 2.2, 2.3, 2.5], "900 K": [2.6, 2.6, 2.6, 2.9]}, "seebeck_mass_in_electron_masses": {"300 K": [4.2, 4.2, 4.2, 3.5], "600 K": [3.5, 3.5, 3.5, 3.2], "900 K": [3.1, 3.1, 3.1, 2.8]}, "highest_power_factor_over_relaxation_time_1e10_W_per_m_K2_s": {"300 K": 17, "600 K": 28, "900 K": 34}, "doping_at_that_power_factor_per_cm3": {"300 K": 4e+20, "600 K": 7e+20, "900 K": 1e+21}, "seebeck_coefficient_at_that_power_factor_microvolt_per_K": {"300 K": 178, "600 K": 180, "900 K": 187}, "gap_of_these_bands_eV": 2.34}, "structure": {"cell": {"a": 11.186, "b": 3.8, "c": 12.283, "beta": 116.81}, "sites": [["Bi", "2e", 0.0936, 0.25, 0.388], ["In", "2e", 0.2401, 0.25, 0.7764], ["In", "2e", 0.4498, 0.25, 0.3563], ["Ga", "2e", 0.6666, 0.25, 0.9058], ["S", "2e", 0.0109, 0.25, 0.7803], ["S", "2e", 0.2381, 0.25, 0.1309], ["S", "2e", 0.4584, 0.25, 0.7336], ["S", "2e", 0.6418, 0.25, 0.0769], ["S", "2e", 0.656, 0.25, 0.5688], ["S", "2e", 0.8593, 0.25, 0.396]], "relaxed_in": "r²SCAN+rVV10", "starting_structure": "a calculated one from the Materials Project"}, "ground_state": {"method": "r²SCAN+rVV10", "program": "dft", "energy_above_hull_meV_per_atom": 0, "magnetic_order": "none"}, "notes_on_the_results": {"notes": ["The bands are r²SCAN's, corrected by a fit to HSE06's own levels at 48 k-points. Near the edges the fit misses a point that is left out of it by about 9 meV, on average.", "The bands have a gap of 2.34 eV, against a gap of 1.92 eV in r²SCAN with spin–orbit coupling.", "Within 0.3 eV of their top, the valence bands have maxima at Γ (one valley), at a point near k = (0.47, 0.09, −0.06) (2 valleys, 0.03 eV lower), at a point near k = (0.5, 0.24, −0.5) (2 valleys, 0.04 eV lower), at a point near k = (0.5, 0.12, 0) (2 valleys, 0.09 eV lower) and further off at other points. Here k is in the reciprocal axes of the conventional cell. Near the valence band's top the fit misses one of HSE06's own levels by 31 meV, so a valley there may be only the fit's, and the holes' masses and coefficients may be well off. Valleys with a barrier of under 15 meV between them count as one.", "The highest power factor is sought among the dopings of 10¹⁷ to 10²¹ per cm³ that give the coefficient the carriers' own sign, and leave the Fermi level within 0.5 eV of the gap. At 900 K it is still rising at one of those limits."]}, "run_times": {"this_property": ["r²SCAN single point, 2 runs (20 atoms): 8 s (24 k-points) and 22 s (84 k-points) on 4 vCPUs (AMD EPYC 9R45).", "r²SCAN single point with band energies, 4 runs (20 atoms, 24 k-points): from 17 s (bands at 45 k-points) to 27 s (bands at 57 k-points) on 4 vCPUs, summing to 85 s.", "r²SCAN+SOC single point with band energies, 10 runs (20 atoms, 24 k-points): from 19 s (bands at 6 k-points) to 1.9 min (bands at 81 k-points) on 16 vCPUs, summing to 10 min.", "Gaussian-process model of a hybrid's correction to the bands, 4 runs: 4 to 6 s each on 4 vCPUs (AMD EPYC), summing to 18 s.", "HSE06+SOC single point with band energies, 5 runs (20 atoms, 15 k-points, bands at 6 k-points, light settings): 1.9 to 3.0 min each on 32 vCPUs (AMD EPYC), summing to 12 min.", "HSE06+SOC single point with band energies, 2 runs (20 atoms, 15 k-points, bands at 6 k-points, light settings): 81 s to 1.7 min each on 32 vCPUs (AMD EPYC).", "BoltzTraP2, band interpolation and Boltzmann transport (20 atoms, 19 bands, 336 irreducible k-points): 6 s on 4 vCPUs (AMD EPYC).", "BoltzTraP2, band interpolation and search for valleys (20 atoms, 19 bands, 336 irreducible k-points): 4 s on 4 vCPUs (AMD EPYC).", "Together these used 11 vCPU-hours."]}}